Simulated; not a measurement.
{"material": "amorphous Sb₄₈Te₂₉Se₂₃", "nominal_atomic_percent": {"Sb": 48.0, "Se": 23.0, "Te": 29.0}, "how_its_cells_were_made": "A learned potential (a NEP) cooled 6 melts of about 100 atoms (starting temperature 1200 K) at 0.7 to 2.1 K/ps, under 0.3 GPa, and another, PET-MAD, annealed them. VASP, in r²SCAN+rVV10 without spin, then relaxed each glass's atoms and volume at 0 K. The melts were cooled under a load, which was chosen to bring six trial glasses near their measured densities. So fast a quench leaves more disorder than a real glass has, and the composition may really crystallise or unmix.", "cell": "Number 2 of 6. One cell's values scatter about the glass's.", "atoms_in_the_cell": {"Sb": 48, "Se": 23, "Te": 29}, "structure": {"method": "A learned potential's quench, last relaxed in r²SCAN+rVV10 by our DFT code.", "cubic_cell_side_angstrom": 14.907, "positions_angstrom": {"Sb": [[5.57, 4.12, 3.82], [7.55, 6.08, 1.65], [8.9, 4.44, 10.4], [10.04, 8.7, 3.51], [9.27, 5.25, 7.64], [14.49, 10.48, 0.53], [13.62, 8.18, 10.89], [9.82, 0.93, 3.66], [14.0, 13.16, 7.99], [12.27, 5.56, 10.87], [14.1, 5.95, 7.29], [12.77, 1.3, 14.51], [7.72, 11.54, 8.53], [12.68, 5.04, 13.69], [4.91, 0.24, 11.47], [10.79, 13.57, 10.75], [8.72, 1.5, 14.45], [3.47, 0.72, 3.79], [5.47, 10.95, 4.44], [5.78, 3.33, 7.49], [8.1, 12.09, 2.55], [7.33, 8.44, 14.74], [4.87, 12.2, 8.84], [8.05, 7.14, 10.82], [9.38, 13.32, 6.87], [4.74, 3.0, 0.06], [1.55, 12.1, 4.02], [7.32, 9.77, 6.32], [6.3, 3.21, 10.37], [1.24, 4.66, 3.67], [3.71, 8.2, 13.52], [10.53, 9.66, 11.64], [2.06, 6.16, 14.73], [1.92, 14.17, 0.22], [11.96, 2.77, 9.62], [4.85, 9.64, 0.83], [13.97, 11.55, 11.73], [4.46, 5.44, 10.76], [14.05, 1.19, 3.5], [5.13, 8.11, 7.1], [1.43, 9.19, 8.31], [14.21, 8.31, 4.02], [2.4, 1.5, 8.23], [11.68, 5.27, 3.65], [4.67, 8.32, 3.38], [0.21, 4.83, 9.83], [12.17, 12.21, 3.95], [8.77, 12.71, 13.81]], "Se": [[11.64, 4.0, 7.39], [3.29, 3.28, 4.93], [13.86, 6.2, 2.46], [5.69, 6.54, 13.17], [3.36, 11.34, 5.91], [14.4, 3.32, 5.05], [4.61, 0.44, 14.03], [9.16, 10.04, 1.16], [12.37, 9.75, 2.5], [12.18, 2.51, 1.84], [14.4, 3.04, 13.49], [8.05, 14.86, 12.46], [6.74, 12.94, 0.5], [14.42, 2.48, 8.89], [10.1, 11.13, 5.1], [13.59, 8.43, 8.15], [7.21, 7.53, 3.81], [11.54, 7.18, 5.37], [4.59, 5.47, 1.8], [1.28, 7.89, 10.6], [6.42, 6.29, 8.38], [10.82, 2.38, 13.14], [10.36, 6.59, 1.73]], "Te": [[7.27, 3.79, 13.76], [7.85, 10.76, 12.0], [14.16, 11.16, 5.89], [7.63, 14.49, 4.96], [4.7, 12.34, 11.69], [11.98, 0.15, 5.41], [3.7, 13.04, 2.09], [4.95, 0.56, 7.41], [13.5, 14.41, 11.13], [1.57, 6.7, 5.7], [1.41, 11.25, 13.35], [8.45, 2.78, 6.55], [6.21, 1.79, 2.36], [10.0, 7.32, 13.12], [12.09, 11.31, 13.84], [2.67, 4.19, 12.76], [14.48, 7.33, 13.76], [2.19, 0.82, 10.95], [11.73, 11.66, 8.8], [10.37, 13.76, 1.78], [9.66, 0.59, 8.98], [1.19, 14.67, 5.38], [4.36, 9.44, 9.51], [1.29, 11.88, 9.3], [9.91, 8.3, 9.04], [14.46, 13.2, 1.66], [1.87, 1.84, 1.68], [1.58, 9.15, 2.37], [2.94, 4.33, 8.4]]}}, "density": {"method": "The volume that VASP's r²SCAN+rVV10 gave after the learned potential's quench.", "known_error": "It was about 4% under the measured density in 32 chalcogenide glasses and films.", "g_per_cm3": 5.7}, "thermal_conductivity": {"method": "Calculated by the harmonic theory of Allen and Feldman, in r²SCAN+rVV10 without spin, by our plane-wave PAW DFT code. That relaxed the cell's atoms again at its volume, to 0.003 eV/Å, and found its force constants by perturbation theory, at 300 eV and Γ. They were interpolated to 4×4×4 wavevectors. The long-ranged forces of the Born charges are left out in this cell, and the levels there are smeared by 0.05 eV. A mode's diffusivity sums its couplings to the others by the heat flux, and we gave that sum's delta function a Gaussian's standard deviation of 0.29 meV, which is four spacings of the lower half of the modes. The modes have Bose–Einstein statistics, and the structure is frozen at every temperature. Anharmonicity, the long free paths of sound waves, any electrons' heat and a film's interfaces are left out.", "known_error": "It usually reads low, and it failed its check on changes. For about 35 chalcogenide glasses and films at room temperature, it gave a median of about 0.75 of the measured value, and 0.6 to 1.15 for eight in ten. Most bulk selenides read about 0.7, as did Ge₂Sb₂Te₅, the best-measured film, while one laboratory's films and two Te-rich glasses mostly read high. It followed the changes among bulk Ge–Ga–Se glasses, but among like tellurides it did worse than assuming none. Other temperatures are unchecked, and many such glasses soften or crystallise below 600 K.", "at_300_k_w_per_m_k": 0.17, "along_x_y_and_z_at_300_k_w_per_m_k": [0.187, 0.165, 0.156], "by_temperature_w_per_m_k": {"100 K": 0.157, "150 K": 0.164, "200 K": 0.167, "250 K": 0.169, "300 K": 0.17, "400 K": 0.17, "500 K": 0.171, "600 K": 0.171}, "notes_on_the_results": {"cautions": ["Its response to a field was very uneven, or off by over 10% by the program's estimate, so it was run again without the field."]}}, "notes_on_the_results": {"remarks": ["1 of the 6 melts showed Bragg peaks at first, and ended amorphous only when cooled again, faster."]}, "run_times": ["r²SCAN+rVV10 relaxation, perturbation theory with a field and Allen–Feldman sums in our DFT code (100 atoms): 2,982 s on 16 vCPUs (AMD EPYC).", "r²SCAN+rVV10 relaxation, perturbation theory and Allen–Feldman sums in our DFT code (100 atoms): 2,951 s on 16 vCPUs (AMD EPYC)."]}